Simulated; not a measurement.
{"material": "amorphous SiO₂/largely crystalline HfO₂ with an oxide layer of 75% Ga and 25% Nd", "family": "dipole layers between amorphous silica and largely crystalline hafnia", "design": {"dopant": "Ga", "codopant": "Nd", "share": 25}, "added_cations_1e14_per_cm2": {"Ga": 5.44, "Nd": 1.81}, "method": "Learned potentials made this structure. NEP89 quenched the two films, and PET-MAD relaxed them, and then, with every mass set to 25 u, melted the middle of the stack at 5000 K, held it at 3200 K for 4.5 ps, cooled it to 1400 K in 9 ps and then to 100 K, and relaxed it. r²SCAN in our DFT code at 500 eV (PAW, Γ point, dipole correction) then relaxed it for up to 12 steps, towards 0.12 eV/Å. Atoms tagged 0 stayed where the potentials put them, and those tagged 2 moved as one body. The undoped stacks' and crystalline oxides' values were calculated beforehand in our DFT code, with the same PAW files. A threshold shift is the vacuum step of a blank, which is the same stack with a layer of HfO₂, less this stack's. The learned potential is poor for open 4f shells, so it melted La in place of Nd, and only the DFT relaxation tells the two apart. There Nd is trivalent, with its 4f electrons held in the core, so their levels are left out of the gap.", "check_against_measurements": "This method missed its check: for six elements, differences between mean shifts were 0.32 V off, where 0.25 was allowed and predicting no change gives 0.44. That supports a large change's direction, and not its size. The other quantities are unchecked. No measured shift was compared for Ga. No measured shift was compared for Nd.", "limits": "There is no silicon channel, gate metal or fixed charge, and the layer was put at the interface by hand. The potentials have no explicit long-range electrostatics. PET-MAD's energies favour large dipoles more than r²SCAN's do, so it probably exaggerates differences between layers. The slab's free faces can set its gap. The melt's height is fixed by an assumed volume for each oxide, which the added thickness mostly repeats.", "note": "This is one small glass. Its step scatters from glass to glass by 0.6 to 1.2 V, depending on the layer, so only the mean of many is a prediction. A state's shares are as our DFT code divides it among the atoms, and another division would give other shares.", "caution": "Some of these results are doubtful; see the notes after them.", "zero_of_the_shifts": "The blank only adds HfO₂ to HfO₂, which should shift nothing, yet its vacuum step lies 0.26 ± 0.05 V from that of the stack with no layer, for an unknown cause. So the zero of these shifts is unsure by about that much, and those from the blank were mostly more negative than the measured ones. This layer's mean shift is negative from the blank and positive from the stack with no layer, so the calculation doesn't show which way it moves a threshold.", "threshold_shift_of_all_cells_V": {"mean": -0.177, "standard_error": 0.075, "cells": 128, "mean_from_the_stack_with_no_layer": 0.088}, "r2SCAN": {"vacuum_step_hafnia_less_silica_eV": -2.262, "slab_gap_eV": 3.929, "highest_filled_state_shares": {"O": 0.93, "Si": 0.0, "Hf": 0.0, "Ga": 0.03, "Nd": 0.03}, "lowest_empty_state_shares": {"O": 0.51, "Si": 0.02, "Hf": 0.31, "Ga": 0.12, "Nd": 0.04}, "threshold_shift_V": 0.718, "largest_force_left_eV_per_angstrom": 0.077, "dopants": {"Ga": {"effective_coordination_number": 3.79, "oxygen_bond_angstrom": 1.835, "share_of_its_oxygens_on_Si": 0.62, "share_of_its_oxygens_on_Hf": 0.38}, "Nd": {"effective_coordination_number": 5.84, "oxygen_bond_angstrom": 2.457, "share_of_its_oxygens_on_Si": 0.36, "share_of_its_oxygens_on_Hf": 0.57}}, "Si_O_Si_bridges": 41, "oxygens_on_one_Si": 14, "O_O_bonds": 0}, "structure_from_the_learned_potentials": {"cell_angstrom": [10.5, 10.5, 29.0], "elements": "O Si Si Si O O O Si O O O O O O O Si O O Si Si O O Si O O Si O O Si O Si O Si O Si O O O Si O O O O O Si Si O O O Si O O O O Si O O Si O O O O O Si O Si O Si Si Si O O O O O Hf O Hf O O Hf Hf Hf Hf Hf O O O Hf O O O O Hf O Hf O O O O O O O O O O O O O Hf O Hf Hf O Hf Hf O O O O Hf Hf O O O Hf O O Hf O Hf Hf Hf O O O Hf O O O O Hf O O O O Ga Ga O Ga O O Ga Ga O O Nd O O O O O Ga Nd", "tags": "11101010011010101100010010001110100001111110111101101010100001010011101011112111111121212122222122121222122212212221111121112221112222112212212111111111111111111111", "positions_angstrom": [[8.911, 2.073, 16.071], [7.242, 9.866, 10.411], [1.353, 7.821, 12.08], [6.634, 8.382, 7.557], [5.618, 2.042, 13.12], [3.826, 2.789, 8.872], [6.739, 8.791, 11.535], [9.465, 2.589, 8.325], [0.504, 2.255, 7.861], [7.658, 7.257, 13.324], [0.648, 8.047, 10.646], [0.215, 10.23, 7.818], [1.809, 6.116, 16.323], [9.564, 5.928, 6.137], [6.527, 0.781, 10.845], [0.152, 10.073, 6.183], [1.001, 3.744, 12.361], [6.93, 3.379, 11.157], [8.408, 1.641, 5.888], [4.251, 2.934, 7.332], [5.741, 6.997, 7.559], [4.389, 9.058, 15.286], [5.97, 5.375, 7.48], [7.142, 5.053, 6.416], [6.461, 6.038, 11.28], [5.689, 0.572, 6.15], [8.088, 7.968, 7.014], [10.138, 7.206, 8.448], [1.59, 2.203, 12.333], [0.254, 8.164, 13.246], [6.13, 4.637, 10.531], [8.391, 1.663, 7.523], [3.344, 3.442, 10.258], [6.766, 9.087, 8.999], [2.854, 0.858, 6.196], [1.548, 0.157, 5.524], [4.211, 0.313, 5.48], [0.942, 0.605, 9.98], [10.041, 7.016, 10.036], [2.856, 4.095, 15.208], [4.577, 4.306, 10.838], [8.202, 1.721, 12.76], [2.134, 4.507, 10.106], [4.683, 4.481, 7.033], [7.375, 7.301, 11.731], [0.07, 8.989, 14.647], [3.424, 6.546, 14.248], [8.868, 10.24, 10.553], [3.076, 2.492, 6.271], [5.892, 2.018, 14.738], [10.327, 5.491, 10.534], [6.43, 4.784, 8.916], [8.603, 7.338, 10.671], [9.149, 4.119, 7.928], [3.177, 5.637, 15.538], [2.651, 0.53, 7.806], [1.713, 6.24, 12.145], [9.586, 7.378, 6.914], [9.504, 0.503, 5.489], [8.792, 3.213, 5.489], [6.974, 1.133, 5.299], [2.775, 2.248, 11.194], [6.045, 9.573, 6.644], [6.815, 1.967, 11.965], [5.433, 1.809, 7.186], [8.686, 4.574, 6.434], [2.27, 1.7, 13.674], [9.999, 0.928, 10.709], [1.151, 4.974, 11.315], [1.196, 0.878, 8.44], [9.385, 2.23, 9.907], [10.424, 8.464, 6.017], [10.234, 2.723, 18.123], [6.65, 2.539, 18.028], [3.274, 2.616, 18.161], [8.418, 6.582, 18.272], [10.176, 1.212, 21.886], [3.154, 3.971, 19.648], [4.88, 7.854, 19.982], [10.081, 5.347, 17.85], [4.951, 1.401, 18.21], [10.112, 4.03, 19.622], [10.158, 9.312, 19.521], [6.7, 9.276, 19.488], [6.676, 4.99, 23.274], [1.446, 2.608, 20.027], [4.927, 8.942, 23.639], [4.984, 2.547, 20.007], [4.927, 7.574, 22.168], [5.011, 5.076, 19.907], [3.172, 3.74, 21.688], [6.676, 6.458, 21.88], [10.179, 3.74, 21.691], [10.175, 4.989, 23.277], [3.174, 1.211, 21.883], [8.518, 1.42, 18.034], [4.923, 3.693, 23.639], [1.428, 8.939, 23.64], [1.519, 1.848, 16.313], [10.175, 6.459, 21.884], [4.931, 10.398, 19.611], [1.428, 3.692, 23.651], [1.425, 0.882, 23.701], [8.426, 0.886, 23.7], [6.698, 10.494, 17.667], [8.422, 6.137, 23.698], [6.683, 3.738, 21.691], [4.927, 0.884, 23.693], [6.619, 5.235, 17.98], [4.926, 2.324, 22.167], [6.683, 8.988, 21.685], [1.406, 1.412, 18.268], [1.425, 7.574, 22.165], [1.425, 6.136, 23.698], [8.426, 7.576, 22.166], [1.339, 6.544, 18.291], [8.422, 2.593, 19.945], [10.135, 7.837, 18.147], [3.16, 5.52, 18.377], [1.515, 7.848, 19.98], [10.176, 10.236, 23.271], [3.154, 9.246, 19.599], [1.476, 10.376, 19.732], [2.669, 8.71, 12.388], [3.178, 6.46, 21.884], [6.678, 10.239, 23.27], [10.178, 8.988, 21.684], [10.218, 0.177, 17.952], [6.692, 3.872, 19.593], [8.333, 7.854, 19.952], [1.425, 2.327, 22.175], [8.428, 2.328, 22.172], [3.175, 10.235, 23.27], [8.431, 3.694, 23.649], [3.158, 0.091, 17.761], [8.386, 5.175, 19.752], [3.175, 4.988, 23.275], [6.679, 1.21, 21.88], [8.38, 10.404, 19.614], [4.928, 6.136, 23.701], [8.429, 8.942, 23.641], [4.907, 6.463, 18.45], [3.175, 8.987, 21.683], [6.623, 7.862, 17.96], [6.454, 3.487, 15.151], [9.686, 5.039, 14.365], [8.679, 1.227, 14.45], [2.924, 2.263, 15.242], [1.657, 9.002, 15.251], [3.007, 9.268, 16.508], [4.62, 1.691, 15.752], [1.292, 5.126, 19.788], [3.255, 8.304, 14.018], [6.378, 5.001, 16.086], [0.222, 1.309, 12.118], [4.676, 5.811, 16.341], [0.191, 3.881, 15.864], [6.885, 0.704, 14.948], [3.142, 8.007, 17.895], [9.44, 8.1, 15.434], [7.622, 6.374, 16.0], [9.911, 10.42, 14.492], [8.838, 6.552, 14.535], [6.822, 8.954, 15.744]]}, "structure_after_r2SCAN": {"cell_angstrom": [10.5, 10.5, 29.0], "elements": "O Si Si Si O O O Si O O O O O O O Si O O Si Si O O Si O O Si O O Si O Si O Si O Si O O O Si O O O O O Si Si O O O Si O O O O Si O O Si O O O O O Si O Si O Si Si Si O O O O O Hf O Hf O O Hf Hf Hf Hf Hf O O O Hf O O O O Hf O Hf O O O O O O O O O O O O O Hf O Hf Hf O Hf Hf O O O O Hf Hf O O O Hf O O Hf O Hf Hf Hf O O O Hf O O O O Hf O O O O Ga Ga O Ga O O Ga Ga O O Nd O O O O O Ga Nd", "tags": "11101010011010101100010010001110100001111110111101101010100001010011101011112111111121212122222122121222122212212221111121112221112222112212212111111111111111111111", "positions_angstrom": [[9.005, 2.006, 15.93], [7.25, 9.863, 10.387], [1.385, 7.777, 12.022], [6.634, 8.382, 7.557], [5.631, 1.919, 13.052], [3.826, 2.789, 8.872], [6.742, 8.804, 11.534], [9.465, 2.589, 8.325], [0.504, 2.255, 7.861], [7.693, 7.255, 13.303], [0.664, 8.027, 10.61], [0.215, 10.23, 7.818], [1.897, 5.96, 16.179], [9.564, 5.928, 6.137], [6.532, 0.785, 10.759], [0.152, 10.073, 6.183], [1.049, 3.709, 12.352], [6.895, 3.389, 11.152], [8.408, 1.641, 5.888], [4.251, 2.934, 7.332], [5.741, 6.997, 7.559], [4.493, 8.894, 15.165], [5.97, 5.375, 7.48], [7.142, 5.053, 6.416], [6.456, 6.048, 11.282], [5.689, 0.572, 6.15], [8.088, 7.968, 7.014], [10.138, 7.206, 8.448], [1.622, 2.161, 12.284], [0.283, 8.082, 13.195], [6.108, 4.654, 10.522], [8.391, 1.663, 7.523], [3.338, 3.454, 10.237], [6.766, 9.087, 8.999], [2.854, 0.858, 6.196], [1.548, 0.157, 5.524], [4.211, 0.313, 5.48], [0.936, 0.607, 9.978], [10.041, 7.001, 10.028], [2.908, 3.953, 15.075], [4.547, 4.351, 10.819], [8.218, 1.688, 12.664], [2.093, 4.47, 10.065], [4.683, 4.481, 7.033], [7.379, 7.311, 11.709], [0.133, 8.943, 14.576], [3.534, 6.407, 14.107], [8.874, 10.228, 10.552], [3.076, 2.492, 6.271], [5.98, 1.866, 14.647], [10.306, 5.482, 10.561], [6.43, 4.784, 8.916], [8.602, 7.347, 10.65], [9.149, 4.119, 7.928], [3.261, 5.49, 15.386], [2.651, 0.53, 7.806], [1.754, 6.203, 12.092], [9.586, 7.378, 6.914], [9.504, 0.503, 5.489], [8.792, 3.213, 5.489], [6.974, 1.133, 5.299], [2.806, 2.236, 11.158], [6.045, 9.573, 6.644], [6.82, 1.946, 11.892], [5.433, 1.809, 7.186], [8.686, 4.574, 6.434], [2.317, 1.582, 13.586], [9.99, 0.93, 10.702], [1.145, 4.939, 11.297], [1.196, 0.878, 8.44], [9.375, 2.231, 9.906], [10.424, 8.464, 6.017], [10.331, 2.577, 17.965], [6.737, 2.374, 17.878], [3.373, 2.465, 18.011], [8.499, 6.418, 18.091], [10.261, 1.036, 21.72], [3.239, 3.81, 19.487], [4.96, 7.682, 19.834], [10.161, 5.184, 17.665], [5.04, 1.236, 18.052], [10.188, 3.873, 19.461], [10.236, 9.151, 19.358], [6.786, 9.115, 19.322], [6.761, 4.814, 23.109], [1.533, 2.44, 19.874], [5.013, 8.766, 23.473], [5.076, 2.375, 19.854], [5.013, 7.398, 22.003], [5.1, 4.907, 19.751], [3.257, 3.564, 21.523], [6.761, 6.282, 21.714], [10.265, 3.564, 21.526], [10.261, 4.813, 23.112], [3.259, 1.035, 21.718], [8.612, 1.283, 17.861], [5.008, 3.517, 23.474], [1.514, 8.763, 23.475], [1.6, 1.742, 16.191], [10.26, 6.283, 21.719], [5.017, 10.228, 19.451], [1.513, 3.516, 23.486], [1.51, 0.706, 23.536], [8.511, 0.71, 23.534], [6.79, 10.328, 17.504], [8.508, 5.961, 23.532], [6.768, 3.562, 21.526], [5.012, 0.708, 23.528], [6.699, 5.072, 17.826], [5.012, 2.148, 22.002], [6.769, 8.812, 21.52], [1.481, 1.255, 18.115], [1.511, 7.398, 22.0], [1.51, 5.96, 23.533], [8.512, 7.4, 22.001], [1.42, 6.383, 18.138], [8.517, 2.428, 19.785], [10.221, 7.677, 18.0], [3.241, 5.366, 18.24], [1.612, 7.674, 19.825], [10.261, 10.06, 23.106], [3.239, 9.082, 19.442], [1.557, 10.202, 19.573], [2.706, 8.66, 12.316], [3.263, 6.284, 21.718], [6.764, 10.063, 23.105], [10.263, 8.812, 21.519], [10.297, 0.024, 17.795], [6.774, 3.706, 19.43], [8.406, 7.686, 19.785], [1.51, 2.151, 22.009], [8.513, 2.152, 22.007], [3.26, 10.059, 23.105], [8.516, 3.518, 23.484], [3.24, -0.062, 17.619], [8.466, 5.013, 19.58], [3.26, 4.812, 23.11], [6.765, 1.034, 21.715], [8.464, 10.241, 19.453], [5.013, 5.96, 23.536], [8.515, 8.766, 23.476], [4.987, 6.3, 18.302], [3.26, 8.811, 21.518], [6.678, 7.715, 17.794], [6.537, 3.338, 15.046], [9.801, 5.007, 14.289], [8.764, 1.14, 14.314], [3.018, 2.124, 15.13], [1.722, 8.873, 15.163], [3.096, 9.118, 16.368], [4.707, 1.533, 15.66], [1.364, 4.96, 19.624], [3.353, 8.162, 13.889], [6.469, 4.873, 15.935], [0.22, 1.315, 12.106], [4.75, 5.639, 16.199], [0.296, 3.776, 15.754], [6.987, 0.561, 14.834], [3.243, 7.847, 17.743], [9.433, 8.113, 15.341], [7.713, 6.252, 15.894], [10.072, 10.408, 14.391], [8.938, 6.509, 14.441], [6.878, 8.81, 15.607]]}, "notes_on_the_results": {"known_limit": "Where our DFT code holds a lanthanide's 4f shell in the core, it uses pslibrary's PAW files with an added f projector. That projector was set by agreement with VASP, so a repeat in VASP isn't wholly independent. "}, "run_times": ["melt and quench of 2 cells with the learned potential PET-MAD, 64 runs (164 atoms): 2,640 to 5,559 s each on 4 vCPUs (AMD EPYC, Intel Xeon).", "r²SCAN relaxation in our DFT code, 128 runs (164 atoms): 117 to 1,167 s each on 16 vCPUs (AMD EPYC, Intel Xeon).", "HSE06 single point in our DFT code, 4 runs (164 atoms): 481 to 775 s each on 16 vCPUs (AMD EPYC, Intel Xeon)."]}